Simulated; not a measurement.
{"formula": "YNi4As", "space_group": "Cmmm", "property": "electric field gradients and quadrupole couplings", "method": {"name": "r²SCAN", "program": "our DFT code", "known_error": "In our tests on 74 crystals, 83 quadrupole couplings of various elements lay typically 10% from the measured ones, and within 25% four times in five, though small ones can be far off."}, "notes": ["The gradients are for atoms at rest. Vzz is the tensor's principal value of largest size. A coupling is the size of eQVzz/h, for the isotope's tabulated quadrupole moment Q (Stone, IAEA, INDC(NDS)-0833, 2021). A site's number counts its element's sites in the structure's order."], "caution": "Some of these results are doubtful; see the notes after them.", "structure": {"cell": {"a": 5.01, "b": 8.264, "c": 3.97}, "sites": [["Y", "2a", 0, 0, 0], ["Ni", "4f", 0.25, 0.25, 0.5], ["Ni", "4i", 0, 0.3353, 0], ["As", "2c", 0.5, 0, 0.5]], "relaxed_in": "r²SCAN", "starting_structure": "a calculated one, made by putting other elements into a structure from the Materials Project or the Crystallography Open Database and relaxing it with the learned potential PET-OMat"}, "values": {"sites": {"Y": {"Vzz_1e21_V_per_m2": 8.98, "asymmetry": 0.89}, "Ni1": {"Vzz_1e21_V_per_m2": 2.19, "asymmetry": 0.7, "isotope": "61Ni", "quadrupole_coupling_size_MHz": 8.58, "highest_NQR_line_MHz": 4.63}, "Ni2": {"Vzz_1e21_V_per_m2": 1.85, "asymmetry": 0.67, "isotope": "61Ni", "quadrupole_coupling_size_MHz": 7.24, "highest_NQR_line_MHz": 3.88}, "As": {"Vzz_1e21_V_per_m2": -1.62, "asymmetry": 0.48, "Vzz_axis": "along c", "isotope": "75As", "quadrupole_coupling_size_MHz": 12.2, "highest_NQR_line_MHz": 6.32}}}, "ground_state": {"method": "r²SCAN", "program": "our DFT code", "energy_above_hull_meV_per_atom": 110, "magnetic_order": "none"}, "notes_on_the_results": {"notes": ["By Löwdin's projections, As's p orbital along the axis of Vzz holds 1.31 electrons, and the two across it 1.29 each on average. These counts move charge from anions to cations, so they compare only between sites with like neighbours, and to about 0.03 electron. In our tests an imbalance of under 0.2 electron followed the gradient poorly.", "The gradient at Ni1 and Ni2 is less sure than the known error says. In our repeats of gradients over 0.3 × 10²¹ V/m² that passed our other checks, our DFT code's and VASP's sizes differed by over a quarter at 17 of 48 sites of Ni and 12 of 44 of Ir, against 4% of all others.", "At Y, Ni1 and Ni2, a coarser mesh of k-points may change the gradient by up to a quarter, or by 0.04 × 10²¹ V/m² where it is small.", "Where the asymmetry is near 1, Vzz's sign and axis say little."]}, "run_times": {"this_property": ["Our DFT code, r²SCAN single point with electric field gradients (6 atoms, 4,800 k-points): 16 s on 16 vCPUs (AMD EPYC).", "Our DFT code, r²SCAN single point with electric field gradients (6 atoms, 2,304 k-points): 36 s on 4 vCPUs (AMD EPYC).", "Our DFT code, r²SCAN single point (6 atoms, 1,100 k-points): 23 s on 4 vCPUs (AMD EPYC).", "Together these used 8.2 vCPU-minutes."]}}